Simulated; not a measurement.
{"material": "amorphous Nb₆₇Hf₂₃Pb₁₀ oxide", "family": "optical oxide films and glasses", "design": {"base": "Nb", "second": "Hf", "second_percent": 23, "third": "Pb", "third_percent": 10, "fourth": null, "fourth_percent": 0}, "nominal_atomic_percent": {"Hf": 7.11, "Nb": 20.71, "O": 69.09, "Pb": 3.09}, "method": "One cell of this glass, which learned potentials quenched from the melt and DFT then relaxed. One cell's values scatter about the glass's. Springs kept the hot anions from pairing. So fast a quench leaves more disorder than a real glass has, and the composition may really crystallise or unmix. VASP then calculated the cells in r²SCAN+rVV10 at one k-point, without spin. A cell counts as relaxed if no force is over 0.15 eV/Å. A learned potential proposes how the ions follow a strain or a field, and directions in which it slides are pinned. That can leave one cell's modulus a fifth too high. The moduli are Voigt's averages, an upper bound. Neighbours are counted within 1.32 times the cation's usual distance to its three nearest anions, and their means are over the cations. The mean bond length averages each kind of bond's median. The formation energy is from the elements' crystals and molecules, whose runs had their own cutoff and k-meshes, with no correction. The electrons' responses are plain r²SCAN's. The spectrum is of independent electrons on a finer mesh, with the empty bands raised by HSE06's shift. Tauc's line is fitted where α is 30,000 to 200,000 per cm, and no gap is given where it ends well below the cells' lowest transitions. The index is at 633 nm, from ε∞ in a finite field, with that spectrum's dispersion.", "check_against_measurements": {"summary": "Against measurements on dense films and bulk glasses of oxides and oxynitrides, this method's mean error, and its root-mean-square error in a change, were: density 1% low and 5% (45 cases); Young's modulus 18% low and 21% (29 cases); index 1% high and 3% (34 cases); dielectric constant κ 3% low and 37% (76 cases); Tauc gap 13% low and 23% (31 cases, and 1 with no value). Over amorphous materials of all sorts, they were 1% high and 2% for 50 bond lengths, and 1% high and 13% for 53 coordination numbers. No formation energy or thermal conductivity was compared.", "properties": {"density": {"bar": "met", "least_change_taken_as_resolved": "12%"}, "Young's modulus": {"bar": "missed, with an error in a change of 21% (23% among films), against a bar of 11% and 64% for predicting no change", "least_change_taken_as_resolved": "26%"}, "refractive index": {"bar": "missed, with an error in a change of 4.1% among films, against a bar of 3.5% and 19% for predicting no change", "least_change_taken_as_resolved": "7%"}, "dielectric constant κ": {"bar": "missed, with an error in a change of 37% (45% among films), against a bar of 15% and 90% for predicting no change", "least_change_taken_as_resolved": "57%"}, "Tauc gap": {"bar": "missed, with an error in a change of 23%, against a bar of 9% and 39% for predicting no change", "least_change_taken_as_resolved": "26%"}, "mean bond length": {"bar": "missed, with an error in a change of 2.7% among films, against a bar of 2% and 22% for predicting no change", "least_change_taken_as_resolved": "4%"}, "mean coordination number": {"bar": "missed, with an error in a change of 13% (15% among films), against a bar of 10% and 69% for predicting no change", "least_change_taken_as_resolved": "17%"}}}, "atoms_in_the_cell": {"Hf": 7, "Nb": 20, "O": 67, "Pb": 3}, "density_g_per_cm3": 5.587, "youngs_modulus_gpa": 76.676, "mean_coordination": 5.6, "mean_bond_length_angstrom": 2.03, "formation_energy_ev_per_atom": -2.948, "static_dielectric_constant": 18.183, "refractive_index": 2.125, "tauc_gap_ev": 4.269, "bulk_modulus_gpa": 62.023, "shear_modulus_gpa": 29.628, "electronic_dielectric_constant": 4.301, "hse06_gap_between_levels_at_gamma_ev": 4.295, "failures": [], "structure_from_the_learned_potential": {"cubic_cell_side_angstrom": 11.269, "positions_angstrom": {"Hf": [[8.947, 4.053, 1.177], [3.251, 2.055, 9.392], [3.206, 7.342, 4.973], [9.567, 6.325, 10.258], [5.464, 11.079, 7.221], [0.199, 8.003, 3.304], [2.677, 10.574, 5.002]], "Nb": [[0.782, 8.214, 9.667], [5.389, 2.619, 2.258], [10.644, 9.848, 0.68], [4.178, 6.814, 10.67], [2.161, 2.93, 5.838], [0.028, 5.689, 5.698], [6.39, 3.928, 10.318], [7.768, 1.097, 0.568], [1.151, 4.764, 10.635], [5.234, 7.891, 7.318], [5.337, 4.689, 4.998], [11.197, 9.299, 6.312], [2.745, 5.133, 2.654], [8.242, 8.664, 7.957], [8.365, 4.415, 7.292], [3.0, 8.934, 2.038], [8.46, 5.508, 3.764], [8.368, 9.027, 3.517], [7.144, 9.093, 0.083], [4.511, 10.553, 10.28]], "O": [[8.03, 7.464, 4.398], [2.496, 8.185, 10.234], [6.153, 11.03, 11.122], [6.636, 5.267, 3.612], [7.605, 9.714, 9.311], [6.859, 4.121, 8.575], [8.073, 7.604, 10.988], [7.115, 0.844, 6.962], [10.834, 6.152, 3.901], [7.389, 1.994, 10.18], [2.329, 10.705, 3.057], [8.089, 4.917, 10.823], [9.653, 7.879, 8.857], [1.553, 3.07, 10.056], [4.869, 0.827, 8.901], [10.723, 7.23, 6.455], [4.213, 4.119, 1.931], [4.31, 0.16, 5.725], [6.9, 1.139, 2.22], [4.13, 5.857, 3.877], [9.219, 5.112, 5.637], [3.815, 3.881, 5.819], [1.433, 8.687, 4.88], [10.542, 4.703, 0.019], [4.483, 7.036, 8.757], [1.087, 8.88, 1.66], [3.792, 10.003, 0.835], [0.967, 10.81, 6.159], [6.717, 4.441, 6.135], [9.426, 5.244, 8.518], [7.117, 7.147, 7.742], [10.251, 9.103, 4.534], [2.011, 3.991, 3.827], [6.851, 3.284, 0.997], [4.666, 9.657, 8.612], [1.832, 6.123, 5.811], [11.214, 0.016, 1.512], [2.912, 5.473, 10.35], [0.486, 6.175, 9.472], [8.737, 10.597, 0.344], [3.748, 8.769, 6.344], [6.495, 9.353, 6.815], [9.31, 2.048, 0.9], [2.038, 6.969, 3.142], [4.171, 1.402, 1.885], [3.867, 8.897, 3.731], [0.52, 3.817, 6.2], [7.871, 10.528, 4.356], [0.197, 10.002, 10.257], [1.532, 4.905, 1.213], [5.595, 2.843, 4.118], [10.808, 7.751, 11.178], [3.717, 7.27, 1.219], [2.094, 1.447, 4.744], [4.659, 3.158, 10.259], [9.028, 2.758, 7.137], [0.917, 8.739, 7.866], [2.564, 2.197, 7.514], [2.933, 0.382, 10.39], [5.409, 8.581, 10.805], [7.143, 9.043, 1.977], [8.894, 5.956, 2.018], [9.83, 8.737, 2.172], [4.947, 6.525, 6.019], [9.489, 9.86, 6.992], [8.853, 3.725, 3.213], [5.572, 5.62, 10.869]], "Pb": [[1.795, 1.387, 2.204], [8.754, 0.932, 8.458], [7.776, 1.498, 4.817]]}}, "structure_relaxed_by_dft": {"cubic_cell_side_angstrom": 11.258, "positions_angstrom": {"Hf": [[8.937, 4.026, 1.183], [3.239, 2.039, 9.379], [3.192, 7.346, 4.994], [9.56, 6.313, 10.268], [5.464, 11.067, 7.214], [0.183, 7.996, 3.301], [2.701, 10.559, 4.992]], "Nb": [[0.784, 8.193, 9.656], [5.381, 2.62, 2.259], [10.618, 9.839, 0.681], [4.183, 6.796, 10.674], [2.171, 2.938, 5.811], [0.02, 5.679, 5.689], [6.379, 3.91, 10.301], [7.742, 1.094, 0.566], [1.149, 4.747, 10.628], [5.241, 7.884, 7.325], [5.33, 4.715, 4.971], [11.199, 9.298, 6.305], [2.759, 5.161, 2.629], [8.255, 8.652, 7.954], [8.347, 4.436, 7.286], [2.985, 8.921, 2.055], [8.434, 5.497, 3.761], [8.355, 9.024, 3.534], [7.136, 9.081, 0.093], [4.49, 10.525, 10.274]], "O": [[8.01, 7.442, 4.402], [2.507, 8.178, 10.224], [6.132, 11.02, 11.104], [6.607, 5.251, 3.542], [7.614, 9.695, 9.316], [6.832, 4.127, 8.552], [8.072, 7.593, 10.973], [7.115, 0.837, 6.963], [10.834, 6.14, 3.886], [7.37, 1.992, 10.159], [2.322, 10.692, 3.046], [8.095, 4.883, 10.805], [9.668, 7.866, 8.856], [1.544, 3.044, 10.067], [4.841, 0.815, 8.88], [10.702, 7.244, 6.418], [4.225, 4.132, 1.927], [4.328, 0.173, 5.704], [6.881, 1.132, 2.223], [4.13, 5.886, 3.873], [9.228, 5.11, 5.627], [3.833, 3.883, 5.803], [1.422, 8.687, 4.876], [10.534, 4.684, 0.034], [4.498, 7.01, 8.758], [1.078, 8.874, 1.661], [3.78, 9.975, 0.833], [0.996, 10.801, 6.162], [6.737, 4.528, 6.095], [9.416, 5.254, 8.512], [7.125, 7.128, 7.739], [10.229, 9.111, 4.524], [2.033, 4.022, 3.821], [6.85, 3.263, 0.993], [4.692, 9.624, 8.606], [1.824, 6.118, 5.826], [11.191, 0.024, 1.506], [2.906, 5.462, 10.337], [0.488, 6.16, 9.464], [8.715, 10.583, 0.351], [3.748, 8.784, 6.346], [6.51, 9.338, 6.82], [9.298, 2.026, 0.895], [2.043, 6.998, 3.148], [4.16, 1.406, 1.868], [3.86, 8.9, 3.746], [0.511, 3.796, 6.162], [7.827, 10.525, 4.35], [0.185, 9.973, 10.242], [1.528, 4.939, 1.213], [5.596, 2.849, 4.119], [10.812, 7.729, 11.187], [3.693, 7.226, 1.234], [2.108, 1.443, 4.729], [4.644, 3.146, 10.258], [8.998, 2.771, 7.136], [0.918, 8.713, 7.855], [2.565, 2.216, 7.492], [2.915, 0.375, 10.396], [5.394, 8.563, 10.814], [7.143, 9.028, 1.979], [8.887, 5.937, 2.016], [9.811, 8.734, 2.173], [4.931, 6.525, 6.02], [9.49, 9.862, 6.999], [8.831, 3.702, 3.224], [5.579, 5.608, 10.878]], "Pb": [[1.794, 1.401, 2.2], [8.779, 0.925, 8.449], [7.77, 1.524, 4.808]]}}, "run_times": ["melt and quench on the learned potential PET-MAD-S 1.6 (with VASP's single points, to correct its pressure), 6 runs (97 to 104 atoms): 8,377 to 9,387 s each on 4 vCPUs (AMD EPYC).", "r²SCAN+rVV10 relaxation in VASP, 6 runs (97 to 104 atoms): 499 to 1,018 s each on 16 vCPUs (AMD EPYC, Intel Xeon).", "r²SCAN response to a field in VASP, 4 runs (97 atoms): 2,263 to 5,903 s each on 16 vCPUs (AMD EPYC, Intel Xeon).", "r²SCAN+rVV10 force constants in VASP, 4 runs (97 atoms): 660 to 1,036 s each on 16 vCPUs (AMD EPYC, Intel Xeon).", "r²SCAN+rVV10 elastic constants in VASP, 6 runs (97 to 104 atoms): 1,184 to 2,268 s each on 16 vCPUs (AMD EPYC, Intel Xeon).", "HSE06 levels in VASP, 4 runs (97 atoms): 181 to 456 s each on 16 vCPUs (AMD EPYC, Intel Xeon).", "r²SCAN optical spectrum in VASP, 4 runs (97 atoms): 841 to 1,052 s each on 16 vCPUs (AMD EPYC, Intel Xeon).", "r²SCAN response to a field in VASP (again, by damped steps, as the Born charges had missed their sum rule), 3 runs (97 atoms): 4,401 to 7,169 s each on 16 vCPUs (AMD EPYC, Intel Xeon)."]}